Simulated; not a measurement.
{"formula": "Sc4CuZn", "space_group": "P4/mmm", "property": "magnetic ground state among collinear orders", "method": {"name": "r²SCAN", "program": "dft", "known_error": "On metals with no moment on V to Ni or in an f shell in our tests, it told rightly whether a magnet has a net moment or is an antiferromagnet in 4 of 7, gave moments to 7 of 18 that have no magnetic order, and made weak magnets' moments several times too large. Its competing phases and elements may have used any of our builds. Put on one zero, their energies agreed within 0.13 meV per atom in nine of ten, but about one magnetic run in fifty ended in another state."}, "notes": ["The moments are spins alone, and a site's is that within a sphere whose radius is about 0.4 of its atom's shortest bond.", "A label such as Sc1 counts that element's sites, in the structure's order.", "The polarisation is averaged over about 0.1 eV.", "r²SCAN can give a metal moments that are too large, or that the real one lacks, and can choose the wrong order."], "caution": "Some of these results are doubtful; see the notes after them.", "values": {"magnetic_order": "ferromagnetic", "kind_of_order_is_decided_in_this_method": false, "net_moment_μB_per_formula_unit": 2.25, "magnetisation_T": 0.22, "site_moments_μB": {"Sc1": 0.33, "Sc2": 0.28}, "spin_polarisation_at_fermi_level_percent": 25, "list_of_orders": [{"order": "spins opposed in none of the Sc2–Sc2 pairs at 3.20 Å, none of the Sc1–Sc1 pairs at 3.27 Å and all at 3.46 Å", "energy_meV_per_magnetic_atom": -0.1}, {"order": "parallel spins", "energy_meV_per_magnetic_atom": 0}, {"order": "spins opposed in all of the Sc2–Sc2 pairs at 3.20 Å, half of the Sc1–Sc1 pairs at 3.27 Å and none at 3.46 Å (0.2 μB on Sc)", "energy_meV_per_magnetic_atom": 3.0}]}, "structure": {"cell": {"a": 3.271, "c": 11.327}, "sites": [["Sc", "2g", 0, 0, 0.3471], ["Sc", "2h", 0.5, 0.5, 0.1411], ["Cu", "1a", 0, 0, 0], ["Zn", "1d", 0.5, 0.5, 0.5]], "relaxed_in": "r²SCAN", "starting_structure": "a calculated one from the Alexandria database"}, "ground_state": {"method": "r²SCAN", "program": "dft", "energy_above_hull_meV_per_atom": 59}, "notes_on_the_results": {"notes": ["By their coarse meshes of k-points, the list's energies can be several meV off.", "The magnetic order is undecided, since the lowest states are too close to rank with confidence. One of them has opposed spins and no net moment, and the values are for another.", "No state is clearly lower than this one, of those found from 17 collinear starts. The list's distances and energies, per Sc, are from rougher runs with fewer k-points, on the structure relaxed from parallel spins. With the two compared states relaxed and with the full k-points, the best other state lies 0.1 meV per Sc lower. That is so slight that parallel spins are shown by convention. The list leaves out further states, from +3.5 up."]}}